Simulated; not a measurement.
{"material": "amorphous Ni₆₈Ti₁₂Ta₁₁N₉", "nominal_atomic_percent": {"N": 9.0, "Ni": 68.0, "Ta": 11.0, "Ti": 12.0}, "how_its_cells_were_made": "The learned potential PET-MAD-S 1.6 cooled 6 melts of about 100 atoms (starting temperature 3100 to 3700 K) at 68 to 230 K/ps, with its pressure corrected to DFT's, to 45% of their starting temperature, and then to 300 K in a few ps. VASP, in r²SCAN at one k-point, without spin, then relaxed each glass's atoms and volume at 0 K. Springs keep nitrogen atoms from pairing while a cell is hot, so a real melt might lose that nitrogen as gas. So fast a quench leaves more disorder than a real glass has, and the composition may really crystallise or unmix.", "cells": 6, "density": {"method": "The volume that VASP's r²SCAN gave after the learned potential's quench.", "known_error": "Against 31 measured amorphous metals it was 3% high on average, and its root-mean-square error in a change was 9%.", "g_per_cm3": 9.52}, "resistivity": {"method": "Calculated by the Kubo–Greenwood formula, in r²SCAN without spin, by our plane-wave PAW DFT code, at 500 eV on a shifted 3×3×3 mesh. The formula's delta function is broadened to a half-width of 0.1 eV at 1/e of its height. The cells' conductivities are averaged over the axes and then over the cells. The structure is VASP's relaxed one, with no thermal motion, so the temperature enters only by the Fermi function. Spin–orbit coupling, localisation beyond the cell, and a real sample's impurities, voids and surfaces are left out.", "known_error": "It narrowly missed our bar on 93 measured amorphous metals with under 40% of Mn, Fe and Co. It was about 10% low on average, and the root-mean-square error of the logarithm was 26% (32% among films), against 53% for one constant. By a split made afterwards, the 71 that are based on transition metals give 21% against 28%, with 83% of clearly different pairs in the right order, where our bar is 85%. All ten that measure over 300 µΩ cm came out at 0.4 to 0.7 of that. Only one of the 93 held nitrogen, and none was a boride or phosphide of an early transition metal.", "numerical_tests": "In tests on other cells, a 4×4×4 mesh moved seven resistivities by −2 to +7%. In PBEsol, 200 atoms moved three glasses' by about 1%, and raised a better conductor's by 19%. Our own sum on VASP's matrix elements agreed within 3% in three cells, in r²SCAN and PBEsol.", "cautions": ["Some of these results are doubtful; see the notes after them."], "at_300_k_microohm_cm": 165.0, "its_standard_error_over_the_cells": 4.0, "by_cell_microohm_cm": {"1": 166.0, "2": 153.0, "3": 165.0, "4": 174.0, "5": 180.0, "6": 153.0}, "at_other_broadenings_microohm_cm": {"0.05 eV": 167.0, "0.2 eV": 163.0, "0.4 eV": 156.0}, "notes_on_the_results": {"cautions": ["In cells 1, 4 and 5, the program found no broadening at which the conductivity is level at 300 K.", "Among the checked alloys that were calculated at 100 to 200 µΩ cm, one constant did as well as this method (22%), so a small difference from another such alloy may not be real."]}}, "thermal_conductivity": {"method": "The electrons' part is from the same Kubo–Greenwood sums, in r²SCAN without spin, by our plane-wave PAW DFT code. The vibrations' part is by the harmonic theory of Allen and Feldman, in r²SCAN without spin, by our plane-wave PAW DFT code. That relaxed the atoms of cells 1 and 2 again, and found the force constants by perturbation theory, at 500 eV and Γ with the levels smeared by 0.2 eV. They were interpolated to 4×4×4 wavevectors, and the theory's delta function was given a standard deviation of 0.65 meV. The structure is frozen at every temperature. Anharmonicity and the long free paths of sound waves are left out.", "known_error": "It failed our check on 17 totals from laboratories, with a root-mean-square error of the logarithm of 44%, against 42% for a guess from one resistivity for all. Without one paper's three Fe–Sn films, whose values are indirect, those are 27 and 39%. By a split made afterwards, the seven non-magnetic ones, all bulk glasses of Zr or Pd, give 9 and 15%, but are too few to judge by. The electrons' part has the resistivity's error. In five non-magnetic glasses the vibrations' part was 0.4 to 0.8 of what the measured total leaves after the Wiedemann–Franz law. Only room temperature was compared.", "total_at_300_k_w_per_m_k": 5.17, "electrons_part_at_300_k_w_per_m_k": 4.44, "their_lorenz_number_v2_per_k2": 2.44e-08, "vibrations_part_at_300_k_w_per_m_k": 0.73, "total_by_temperature_w_per_m_k": {"100 K": 2.01, "150 K": 2.86, "200 K": 3.65, "250 K": 4.41, "300 K": 5.17, "400 K": 6.68, "500 K": 8.21, "600 K": 9.75}}, "thermopower": {"method": "The same Kubo–Greenwood sums, in r²SCAN without spin, by our plane-wave PAW DFT code.", "known_error": "It isn't converged in the mesh or the broadening, and halving or doubling that flipped its sign in about a third of 270 alloys. In three papers' nine glasses, eight of them based on Ca or Ga, its sign was right, and its root-mean-square error was 4 µV/K, against 6 for guessing zero. It didn't follow their changes with composition.", "at_300_k_microvolt_per_k": 1.3, "its_standard_error_over_the_cells": 1.0, "at_other_broadenings_microvolt_per_k": {"0.05 eV": 0.2, "0.2 eV": 1.0}}, "density_of_states": {"method": "Our sums over the same levels, in r²SCAN without spin, by our plane-wave PAW DFT code, each broadened by exp(−x²/s²) with s = 0.15 eV, and counting both spins.", "known_error": "It wasn't checked against measurements. A measured Sommerfeld coefficient is larger than the bare one, by the electrons' coupling to vibrations and spins.", "at_the_fermi_level_per_ev_and_atom": 0.75, "bare_sommerfeld_coefficient_mj_per_k2_and_mole_of_atoms": 1.8, "by_depth_below_the_fermi_level_per_ev_and_atom": {"0.5 eV": 1.48, "1 eV": 1.89, "1.5 eV": 1.92, "2 eV": 1.8, "2.5 eV": 1.88, "3 eV": 1.83, "3.5 eV": 1.39, "4 eV": 0.93, "4.5 eV": 0.68, "5 eV": 0.39, "5.5 eV": 0.35, "6 eV": 0.31, "6.5 eV": 0.31, "7 eV": 0.28, "7.5 eV": 0.19, "8 eV": 0.11}}, "thermodynamics": {"method": "Our harmonic sums over the modes of cells 1 and 2, in r²SCAN without spin, by our plane-wave PAW DFT code, at constant volume and with no part for electrons or spins.", "known_error": "They weren't checked against measurements. They leave out anharmonicity, expansion, the glass transition and the configurational entropy.", "heat_capacity_j_per_g_k": {"100 K": 0.197, "150 K": 0.264, "200 K": 0.301, "250 K": 0.322, "300 K": 0.336, "400 K": 0.351, "500 K": 0.358, "600 K": 0.363}, "vibrational_entropy_at_300_k_j_per_k_and_mole_of_atoms": 29.3, "zero_point_energy_mev_per_atom": 40.3}, "notes_on_the_results": {"remarks": ["1 of the 6 melts showed Bragg peaks at first, and ended amorphous only when cooled again, faster."]}, "run_times": ["r²SCAN ground state and Kubo–Greenwood sums in our DFT code, 6 runs (100 atoms): 218 to 287 s each on 16 vCPUs (AMD EPYC).", "r²SCAN relaxation, perturbation theory and Allen–Feldman sums in our DFT code, 2 runs (100 atoms): 669 to 922 s each on 16 vCPUs (AMD EPYC)."]}